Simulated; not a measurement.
{"formula": "Ge0.375Sn0.625Se", "space_group": "Pnma", "property": "random alloy", "of": {"alloy": "Ge1-xSnxSe", "x": 0.625}, "method": {"name": "r²SCAN+rVV10 on a special quasirandom cell of 96 atoms, at 0 K and without the entropy of mixing; the gap is HSE06's without spin–orbit coupling, self-consistent on one k-point, plus what a dense mesh adds in the end members, and with degenerate band edges averaged", "program": "The DFT code, and icet 4.0 for the arrangement", "known_error": "In our tests on 150 semiconductors to which it gave 1 to 4 eV, HSE06 missed the measured gap by 0.3 eV on average, and was up to about 1 eV too narrow in ionic ones; in 15 alloys, mostly of tetrahedral semiconductors, its bowing was 0.2 eV off on average."}, "notes": ["A point with no name holds a band edge of an end member, and in the alloy may lie on a valley's slope.", "The gap with spin–orbit coupling is HSE06's, less the 0.03 eV that the coupling takes from the end members' gaps in r²SCAN+rVV10, in proportion.", "The distances are means over each shared site's 3 nearest atoms.", "The formation energy is relative to grey Sn, diamond Ge and trigonal Se.", "Our list of phases has no other structure of this formula, so none was compared.", "Coordinates of k are in the reciprocal axes of the conventional cell."], "values": {"band_gap_eV": 1.19, "band_gap_with_spin_orbit_eV": 1.16, "gap_type": "indirect", "valence_top_at": "near k = (0, 0, 0.33)", "conduction_bottom_at": "near k = (0, 0.32, 0)", "least_direct_gap_eV": 1.56, "gaps_to_the_conduction_edge_at_other_points_eV": {"Γ": 1.3, "near k = (0, 0.43, 0.1)": 1.38, "near k = (0, 0.31, 0.23)": 1.41, "near k = (0, 0, 0.16)": 1.42}, "bowing_at_this_x_eV": 0.16, "end_members_gaps_in_this_structure_eV": {"GeSe": 1.36, "SnSe": 1.04}, "mixing_energy_meV_per_atom": 6.1, "interaction_parameter_eV_per_shared_site": 0.052, "formation_energy_eV_per_atom": -0.373, "density_g_per_cm3": 5.77, "volume_Å3_per_atom": 25.95, "volume_above_vegards_law_percent": 0.5, "mean_nearest_neighbour_distances_Å": {"Ge–Se": 2.57, "Sn–Se": 2.76}}, "structure": {"cell": {"a": 11.347, "b": 3.999, "c": 4.575}, "sites": [[{"Ge": 0.375, "Sn": 0.625}, "4c", 0.1205, 0.25, 0.1199], ["Se", "4c", 0.3527, 0.25, 1.0083]], "relaxed_in": "r²SCAN+rVV10", "starting_structure": "one between the relaxed GeSe and SnSe, both begun in the structure of GeSe, which is a measured one from the Crystallography Open Database"}, "ground_state": {"method": "r²SCAN+rVV10", "program": "dft", "energy_above_hull_meV_per_atom": 17}, "notes_on_the_results": {"notes": ["The bowing is of the gap from near k = (0, 0, 0.33) to near k = (0, 0.32, 0), which is 1.53 eV in GeSe and 1.04 in SnSe.", "Among measured and predicted phases the hull is of SnSe (Pnma) and GeSe (R-3m), and lies 11 meV per atom below the end members in this structure, from which the mixing energy is taken.", "The structure is the supercell's average, in GeSe's symmetry, and the atoms lie up to 0.18 Å from its sites. A learned potential took the relaxation's first steps, and DFT finished it.", "The GeSe on the hull lies 29 meV per atom below a measured form, which is in space group Pnma (COD 1528768)."]}, "run_times": {"this_property": ["r²SCAN+rVV10 single point, 4 runs (8 atoms): from 18 s (96 k-points) to 40 s (36 k-points, spin-polarised) on 4 vCPUs, summing to 1.7 min.", "r²SCAN+rVV10 relaxation, 2 runs (8 atoms): 1.9 min (80 k-points, 9 steps) and 2.0 min (50 k-points, 11 steps) on 4 vCPUs.", "r²SCAN+rVV10 relaxation, 3 runs: from 31 s (8 atoms, 210 k-points, 9 steps) to 58 min (96 atoms, 2×2×2 k-mesh, 7 steps) on 16 vCPUs, summing to 59 min.", "r²SCAN+rVV10 single point with band energies, 7 runs (8 atoms): from 8 s (60 k-points, bands at 11 k-points) to 46 s (60 k-points, bands at 84 k-points) on 4 vCPUs, summing to 2.0 min.", "r²SCAN+rVV10 single point with band energies, 2 runs: 4 s (8 atoms, 48 k-points, bands at 84 k-points) and 6.5 min (96 atoms, 1 k-point, bands at 8 k-points) on 16 vCPUs (AMD EPYC).", "The learned potential PET-MAD, first guess at the structure, which DFT may not use (8 atoms): 10 s on 4 vCPUs (Intel Xeon).", "The learned potential PET-MAD, relaxations of the shaken end members, with the choice of their supercell (96 atoms): 34 s on 4 vCPUs (Intel Xeon).", "HSE06 single point with band energies, 4 runs (8 atoms, bands at 7 k-points): from 1.8 min (72 k-points) to 3.6 min (108 k-points) on 16 vCPUs, summing to 11 min.", "icet and the learned potential PET-MAD, search for a special quasirandom structure, and its relaxation to start DFT from (96 atoms): 47 s on 4 vCPUs (Intel Xeon).", "r²SCAN+rVV10+SOC single point with band energies, 2 runs (8 atoms, 12 k-points, bands at 7 k-points): 60 to 72 s each on 4 vCPUs (Intel Xeon).", "HSE06 single point with unfolded bands (96 atoms, 1 k-point, bands at 6 k-points): 55 min on 32 vCPUs (AMD EPYC).", "Together these used 50 vCPU-hours.", "Its runs, timed or not, include those on its pure end members."]}}